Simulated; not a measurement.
{"formula": "Mg14AgIn", "space_group": "P4/mmm", "property": "orbital make-up of the electronic states", "method": {"name": "r²SCAN, with Löwdin's projections of the states", "program": "our DFT code", "known_error": "In our tests on 61 crystals, our DFT code and VASP agreed within 0.05 eV on a centre and 1 point on a share nine times in ten, but another choice of orbitals often changes a share by 10 to 60% of itself, and typically moves a centre by 0.1 eV, or by 0.3 for an early metal's d and 0.7 for a metal's p."}, "notes": ["Our DFT code projects the states on free atoms' orbitals, made orthogonal by Löwdin's method, and our own script averages over energy, so counts and shares are approximate.", "A shell's centre is the mean energy of the middle 80% of its filled states, over all its element's atoms, and its marks are the means around their 10% and 90% points. Its count includes its share of the bonds, so a formally empty shell has one too.", "Energies are from the Fermi level, and states are counted down to −12 eV, or −17 for In 5s and In 5p. A shell may have gaps between its marks, so its centre is a mean and needn't be a level. Weight in a distant band can pull a mark far out, and the centre too.", "Densities of states are of both spins, and are converged to about 5%, except beside narrow peaks and in dips. Those at the Fermi level are averaged over about 0.1 eV, so beside a steep edge they take in its tail.", "These states are calculated without spin–orbit coupling, which would split In 5p."], "caution": "Some of these results are doubtful; see the notes after them.", "structure": {"cell": {"a": 6.378, "c": 8.604}, "sites": [["Mg", "1a", 0, 0, 0], ["Mg", "1c", 0.5, 0.5, 0], ["Mg", "2e", 0, 0.5, 0.5], ["Mg", "2f", 0, 0.5, 0], ["Mg", "8r", 0.2457, 0.2457, 0.26], ["Ag", "1b", 0, 0, 0.5], ["In", "1d", 0.5, 0.5, 0.5]], "relaxed_in": "r²SCAN", "starting_structure": "a calculated one from the Alexandria database"}, "values": {"filled_shells": {"Ag 4d": {"electrons_per_atom": 9.9, "centre_eV": -5.17, "lower_mark_eV": -5.4, "upper_mark_eV": -4.7}, "In 5s": {"electrons_per_atom": 1.7, "centre_eV": -5.75, "lower_mark_eV": -7.7, "upper_mark_eV": -1.9}, "In 5p": {"electrons_per_atom": 3.8, "centre_eV": -2.73, "lower_mark_eV": -5.3, "upper_mark_eV": -0.7}}, "states_at_the_fermi_level_per_eV_per_atom": 0.36, "mean_states_per_eV_per_atom_in_ranges_from_the_fermi_level": {"−1.5 to 0 eV": 0.36, "−0.3 to 0 eV": 0.4, "0 to 0.3 eV": 0.37, "0 to 1.5 eV": 0.41}, "shares_at_the_fermi_level_percent": {"In 5p": 9, "In 5s": 1, "Ag 4d": 1, "the rest": 90}, "states_at_the_fermi_level_per_eV_per_atom_of_its_element": {"Ag 4d": 0.032, "In 5s": 0.057, "In 5p": 0.5}}, "ground_state": {"method": "r²SCAN", "program": "our DFT code", "energy_above_hull_meV_per_atom": 34, "magnetic_order": "none"}, "notes_on_the_results": {"notes": ["Within 1.5 eV of the Fermi level the density of states, per eV and atom and averaged over about 0.1 eV, is highest (0.45) at +1.40 eV. Within 1.5 eV of the Fermi level it is lowest (0.30) at −1.00 eV.", "The rest of the states lies in shells that aren't named, such as most elements' outer s, or in no orbital, as between the atoms. At the Fermi level it is so large that the named shells are a poor description. Most metals' empty p shells aren't projected on, so their neighbours' counts and shares take in part of that weight."]}, "run_times": {"this_property": ["Our DFT code, r²SCAN single point with density of states (16 atoms, 144 k-points, 968-point k-mesh for the density of states): 23 s on 16 vCPUs (AMD EPYC)."]}}